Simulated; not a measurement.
{"subject": "A step of wet etching: the Al–As bond of Al(OH)₂(H₂O)–AsH₂, attacked in water by HCl, with 3 further water molecules", "context": "The cluster is a free molecule that stands for one site of AlAs, with no lattice to hold it. A metal starts with at most four neighbours here, fewer than it has in many solids, and so may react far more easily than its film. Its levels include its uptake of water, which is taken to be fast, so they aren't like for like with a nonmetal's. It can take up only the case's own few waters, which it shares with any second metal, so it may still have too few. The etchant is met in hydrochloric acid and the SC-2 clean. Clusters and etchants are crossed systematically, so this needn't be a workable etch, and one step's rate isn't a film's etch rate.", "cluster_smiles": "[OH][Al:1]([OH])(<-[OH2])[AsH2:2]", "etchant_smiles": "[ClH:3]", "numbered_atoms": "1 is the centre, 2 leaves it, and 3 or an atom like it attacks. Protons on N, O, S and halogens are free to move, so the names are of the starting forms.", "total_charge": 0, "method": {"search": "A learned potential (OrbMol-v2), with a correction for the solvent that we fitted to DFT, searched at random for the complexes, intermediates and saddles, with protons passing directly or by way of the other molecules. It kept only paths on which the named etchant breaks the named bond, though a water may bind the centre too, and which leave the cluster's other bonds whole. So an attack by another of the molecules, on another bond or on a capping group may be faster. Most of that search ran on a quicker network that we taught to copy the potential, which then refined the lowest. A second search tried more of the waters on each metal, and other ways of sharing them and their protons, at the minima and saddles of the likelier paths, and a third did so again at those that then seemed to decide the barrier. DFT converged those that seemed clearly lower, and ωB97M-V chose among them. B3LYP-D4 binds each of a metal's ligands about 10 kJ/mol more weakly than ωB97M-V. That, and its liking for H₃O⁺, were then allowed for in choosing those forms, the paths and the side wells. All structures are closed shells, so no path by way of radicals, or of the solid's own electrons and holes, was searched.", "structures_and_vibrations": "B3LYP-D4 in PySCF, in a C-PCM continuum of water with SMD's radii (but at least 2 Å for metals), then converged the lowest candidates, followed each saddle downhill to both its ends by relaxations in short steps, and gave the vibrations, by differences of its forces. Its basis is def2-SVP on H to F, and def2-TZVP on heavier atoms without the main groups' f functions, with diffuse functions on N, chalcogens and halogens. Every structure, vibration and energy here is from DFT or beyond. ", "energies": "Final energies are single points by PySCF, in the def2-TZVPD basis with density fitting, in SMD's continuum of water at 25 °C, with SMD18's radii for Br and I and at least 2 Å for each metal. Elements past Kr have def2's scalar-relativistic core potentials, and there is no other relativity, no spin–orbit coupling and no counterpoise correction. The second continuum is C-PCM, with 1.2 times the van der Waals radii (1.32 Å for H, and at least 2.4 Å for metals) and no surface tensions. The values in a vacuum are on the same structures. There most ions with two or more negative charges don't bind their last electrons, which only the basis holds in. CCSD(T) is a composite estimate of its basis limit in a vacuum, with ωB97M-V's solvation energy added: Hartree–Fock in quadruple zeta, MP2's correlation extrapolated from triple and quadruple zeta (both by PySCF), and Psi4's DLPNO-CCSD(T) less its local MP2 in triple zeta, with its normal cut-offs, but for a tight one on pairs and looser ones on triples. The bases are jun-cc-pV(n+d)Z for H, B to F and Al to Cl, cc-pwCVnZ for the d block, and aug-cc-pwCVnZ less its highest diffuse shell for the heavier p block, with core potentials from Cu on. The d block's outer cores and the heavier p block's d shells are correlated, and other cores are frozen. On 14 small reactions of ours, the local approximation was 0.014 eV (0.6% of their mean size) from canonical CCSD(T) on average, and at most 0.04 eV (3%), and bound every complex a little too weakly.", "charges_and_bond_orders": "Charges, Wiberg's bond orders (both in intrinsic atomic orbitals) and frontier levels are ωB97M-V's in SMD. Atoms are numbered by their lines in that point's own structure, and angles are in degrees.", "free_energies": "A free energy adds to each method's energy the zero-point and thermal terms of a rigid rotor and harmonic oscillator, with Grimme's free-rotor entropy for soft modes, at 1 mol/L. Each state is the lowest arrangement that was found for it, with no symmetry number or entropy of conformers, so values are for one bond. Changes of conformer and of hydrogen bonds, the moves of protons away from an intermediate's centre or within the reactants' and products' complexes, and a metal's uptake of water are all taken to be fast.", "barriers_and_rates": "The barrier is the largest rise in free energy along the path, from the separate reactants, their complex, or any intermediate that is reached before that rise's top. B3LYP-D4, with estimated thermal terms, judges which minima off the path are so reached. But where such a minimum seemed deep enough to raise the barrier, and its way in lay within about 30 kJ/mol of that top, ωB97M-V at 25 °C settles it for all methods. Every method's barrier is along the path that is lowest by ωB97M-V, which needn't be its own lowest. Rates are Eyring's, with no tunnelling or recrossing. The continuum is that of pure water at 25 °C at every temperature, which is a rough stand-in for a hot or concentrated bath, and its own entropy is counted in the energy. Bringing molecules together costs a gas's entropy here, so a barrier from the separate reactants probably grows too fast with temperature, by roughly 15 kJ/mol in 100 K, and these rates give no reliable activation energy."}, "known_errors": "These calculations missed their check against measurements, in every method. On 31 measured rates of molecules in water, ωB97M-V's barriers are 13 kJ/mol (17%) off on average, which is over a hundredfold in rate. It orders 49 of 53 clearly different pairs of molecules' rates rightly, but its differences are about as far off as the measured ones are large. Against 19 etch rates of Si, Ge and their compounds, each taken as one site's barrier, it's 27 kJ/mol (30%) off, and orders only 16 of 21 clear pairs rightly, so it doesn't predict selectivities. Its 22 activation energies are 30 kJ/mol (51%) too low on average. No molecule tested an oxidation, fluoride's attack on Si, or any bond of Si or Ge but Si–O, and nothing tested HfO₂, ZrO₂, a low-k film or any III–V compound but AlN. For metals, ωB97M-V's barriers are 15 kJ/mol (29%) too low on average for eight exchanges on dissolved Al and Ga. Against nine etch rates of metals' oxides they are 44 (54%) too low, and order only 8 of 14 clear pairs rightly. In our own tests, three new searches in place of the one, with an earlier and less thorough way of following them up, moved 102 barriers by 4 kJ/mol (6%) on average, 13 of them by over 10, and by at most 26. Converging and vibrating the structures again in a triple-zeta basis on every atom moved 21 smaller cases' barriers by 1.2 kJ/mol (1.4%) on average, and by at most 4. The forces leave out the grid's response. Adding it, on a finer grid, moved 34 structures' free energies by 0.3 kJ/mol on average (0.4% of a typical barrier), and by at most 3.", "separate_reactants": {"about": "The zero of every level is the cluster alone at 1 mol/L, and the etchant together with its waters at 1 mol/L, each in the continuum. That leaves out the coming together of Cl⁻ and H₃O⁺ from a dilute bath, whose free energy is +22 kJ/mol by ωB97M-V at 1 mol/L, from three waters round each. Its metal has taken up no more water there, so the other levels include any that it then binds.", "cluster": {"centre": "Al2", "centre's_charge": 1.34, "centre's_neighbours": [{"atoms": "Al2–As5", "group": "AsH₂, which leaves", "length_ang": 2.455, "bond_order": 0.82, "charge": -0.32}, {"atoms": "Al2–O1", "group": "OH", "length_ang": 1.747, "bond_order": 0.64, "charge": -1.0, "hydrogen_bonds_accepted": 0, "angle_from_the_leaving_atom": 115}, {"atoms": "Al2–O3", "group": "OH", "length_ang": 1.746, "bond_order": 0.65, "charge": -0.99, "hydrogen_bonds_accepted": 0, "angle_from_the_leaving_atom": 116}, {"atoms": "Al2–O4", "group": "OH₂", "length_ang": 1.915, "bond_order": 0.35, "charge": -0.7, "hydrogen_bonds_accepted": 0, "angle_from_the_leaving_atom": 111}], "highest_filled_eV": -8.456, "lowest_empty_eV": 0.601}, "etchant_with_its_waters": {"molecules": "Cl⁻ + H₃O⁺ + 2 H₂O", "highest_filled_eV": -9.665}}, "mechanism": "direct: no adduct of the new group was found to lie on the path", "lowest_path_found": [{"point": "the reactants' complex", "molecules": "AlAsH₇O₃⁺ + Cl⁻ + 3 H₂O", "free_energy_at_25_C_kJ_per_mol": {"ωB97M-V": -25.3, "PBE0-D3(BJ)": -28.5, "r²SCAN-D4": -25.2, "LC-ωPBE-D3(BJ)": -25.1, "ωB97M-V in C-PCM": -32.0}, "energy_without_thermal_terms_by_ωB97M-V_kJ_per_mol": -84.3, "centre": "Al2", "centre's_charge": 1.32, "centre's_neighbours": [{"atoms": "Al2–As5", "group": "AsH₂, which leaves", "length_ang": 2.436, "bond_order": 0.88, "charge": -0.27}, {"atoms": "Al2–O1", "group": "OH₂", "length_ang": 1.844, "bond_order": 0.43, "charge": -0.75, "hydrogen_bonds_accepted": 0, "angle_from_the_leaving_atom": 113}, {"atoms": "Al2–O3", "group": "OH", "length_ang": 1.736, "bond_order": 0.68, "charge": -0.98, "hydrogen_bonds_accepted": 0, "angle_from_the_leaving_atom": 122}, {"atoms": "Al2–O4", "group": "OH₂", "length_ang": 1.851, "bond_order": 0.42, "charge": -0.75, "hydrogen_bonds_accepted": 0, "angle_from_the_leaving_atom": 108}]}, {"point": "saddle 1", "what": "Between the two ends of its descents, H20 moves from O8 to As5.", "unstable_mode_per_cm": "1016i", "that_mode_mostly_changes": ["O8–H20", "As5–H20"], "free_energy_at_25_C_kJ_per_mol": {"ωB97M-V": 20.5, "PBE0-D3(BJ)": 8.5, "r²SCAN-D4": 9.3, "LC-ωPBE-D3(BJ)": 10.8, "ωB97M-V in C-PCM": 27.1}, "energy_without_thermal_terms_by_ωB97M-V_kJ_per_mol": -24.3, "centre": "Al2", "centre's_charge": 1.37, "centre's_neighbours": [{"atoms": "Al2–As5", "group": "AsH₂, which leaves", "length_ang": 2.471, "bond_order": 0.69, "charge": -0.09}, {"atoms": "Al2–O1", "group": "OH", "length_ang": 1.74, "bond_order": 0.66, "charge": -0.98, "hydrogen_bonds_accepted": 0, "angle_from_the_leaving_atom": 117}, {"atoms": "Al2–O3", "group": "OH", "length_ang": 1.739, "bond_order": 0.65, "charge": -1.0, "hydrogen_bonds_accepted": 0, "angle_from_the_leaving_atom": 109}, {"atoms": "Al2–O4", "group": "OH₂", "length_ang": 1.843, "bond_order": 0.41, "charge": -0.76, "hydrogen_bonds_accepted": 0, "angle_from_the_leaving_atom": 103}], "other_changing_bonds": [{"atoms": "As5–H20", "length_ang": 1.807, "bond_order": 0.49}, {"atoms": "O8–H20", "length_ang": 1.216, "bond_order": 0.41}]}, {"point": "intermediate 1", "what": "an intermediate with the bond whole, and no new group other than water on the metal", "molecules": "AlAsH₉O₄⁺ + Cl⁻ + 2 H₂O", "free_energy_at_25_C_kJ_per_mol": {"ωB97M-V": -66.9, "PBE0-D3(BJ)": -56.7, "r²SCAN-D4": -64.1, "LC-ωPBE-D3(BJ)": -65.2, "ωB97M-V in C-PCM": -56.8}, "energy_without_thermal_terms_by_ωB97M-V_kJ_per_mol": -129.5, "centre": "Al2", "centre's_charge": 1.44, "centre's_neighbours": [{"atoms": "Al2–As5", "group": "AsH₃, which leaves", "length_ang": 2.848, "bond_order": 0.37, "charge": 0.26}, {"atoms": "Al2–O1", "group": "OH", "length_ang": 1.738, "bond_order": 0.66, "charge": -0.98, "hydrogen_bonds_accepted": 0, "angle_from_the_leaving_atom": 84}, {"atoms": "Al2–O3", "group": "OH", "length_ang": 1.753, "bond_order": 0.6, "charge": -0.95, "hydrogen_bonds_accepted": 1, "angle_from_the_leaving_atom": 89}, {"atoms": "Al2–O4", "group": "OH₂", "length_ang": 1.863, "bond_order": 0.41, "charge": -0.74, "hydrogen_bonds_accepted": 0, "angle_from_the_leaving_atom": 84}, {"atoms": "Al2–O7", "group": "OH₂", "length_ang": 1.929, "bond_order": 0.36, "charge": -0.71, "hydrogen_bonds_accepted": 0, "angle_from_the_leaving_atom": 175}]}, {"point": "saddle 2", "what": "Between the two ends of its descents, Al2–Cl6 forms and Al2–As5 breaks.", "unstable_mode_per_cm": "79i", "that_mode_mostly_changes": ["Al2–Cl6"], "free_energy_at_25_C_kJ_per_mol": {"ωB97M-V": -37.4, "PBE0-D3(BJ)": -21.2, "r²SCAN-D4": -28.3, "LC-ωPBE-D3(BJ)": -36.7, "ωB97M-V in C-PCM": -30.4}, "energy_without_thermal_terms_by_ωB97M-V_kJ_per_mol": -93.2, "centre": "Al2", "centre's_charge": 1.32, "centre's_neighbours": [{"atoms": "Al2–As5", "group": "AsH₃, which leaves", "length_ang": 2.787, "bond_order": 0.4, "charge": 0.26}, {"atoms": "Al2–O1", "group": "OH", "length_ang": 1.767, "bond_order": 0.59, "charge": -1.0, "hydrogen_bonds_accepted": 0, "angle_from_the_leaving_atom": 94}, {"atoms": "Al2–O3", "group": "OH₂", "length_ang": 1.935, "bond_order": 0.36, "charge": -0.71, "hydrogen_bonds_accepted": 0, "angle_from_the_leaving_atom": 84}, {"atoms": "Al2–O4", "group": "OH", "length_ang": 1.77, "bond_order": 0.59, "charge": -1.01, "hydrogen_bonds_accepted": 0, "angle_from_the_leaving_atom": 157}, {"atoms": "Al2–Cl6", "group": "Cl", "length_ang": 2.887, "bond_order": 0.28, "charge": -0.66, "hydrogen_bonds_accepted": 2, "angle_from_the_leaving_atom": 74}, {"atoms": "Al2–O8", "group": "OH₂", "length_ang": 1.93, "bond_order": 0.36, "charge": -0.71, "hydrogen_bonds_accepted": 0, "angle_from_the_leaving_atom": 84}]}, {"point": "the products' complex", "molecules": "AlH₄O₃Cl + AsH₃ + 3 H₂O", "free_energy_at_25_C_kJ_per_mol": {"ωB97M-V": -98.1, "PBE0-D3(BJ)": -92.0, "r²SCAN-D4": -97.0, "LC-ωPBE-D3(BJ)": -97.3, "ωB97M-V in C-PCM": -103.2}, "energy_without_thermal_terms_by_ωB97M-V_kJ_per_mol": -140.9, "centre": "Al2", "centre's_charge": 1.41, "centre's_neighbours": [{"atoms": "Al2–As5", "group": "AsH₃, which leaves", "length_ang": 4.199, "bond_order": 0, "charge": 0.13}, {"atoms": "Al2–O1", "group": "OH", "length_ang": 1.744, "bond_order": 0.61, "charge": -0.94, "hydrogen_bonds_accepted": 1}, {"atoms": "Al2–O3", "group": "OH", "length_ang": 1.744, "bond_order": 0.61, "charge": -0.94, "hydrogen_bonds_accepted": 1}, {"atoms": "Al2–O4", "group": "OH₂", "length_ang": 1.835, "bond_order": 0.42, "charge": -0.75, "hydrogen_bonds_accepted": 0}, {"atoms": "Al2–Cl6", "group": "Cl", "length_ang": 2.168, "bond_order": 0.8, "charge": -0.48, "hydrogen_bonds_accepted": 0}], "imaginary_modes_counted_as_real_per_cm": ["2i"]}], "barrier": {"at_25_C_kJ_per_mol": {"ωB97M-V": 50.7, "PBE0-D3(BJ)": 44.5, "r²SCAN-D4": 38.2, "LC-ωPBE-D3(BJ)": 45.3, "ωB97M-V in C-PCM": 65.7}, "range_over_the_methods_kJ_per_mol": 27.5, "that_range_as_percent_of_ωB97M-V's_barrier": 54, "by_ωB97M-V_it_runs": "from intermediate 2, a side well that is reached more easily than that top, to saddle 1", "its_parts_by_ωB97M-V_kJ_per_mol": {"energy_in_a_vacuum": 148.0, "the_continuum": -88.8, "zero_point_energy": -12.1, "thermal_enthalpy": -2.7, "minus_T_times_entropy": 6.3}, "the_same_rise_by_the_structures'_B3LYP-D4_kJ_per_mol": 46.4}, "rates": [{"celsius": 25, "barrier_by_ωB97M-V_kJ_per_mol": 50.7, "log10_of_the_rate_per_second_with_1_mol_per_L_of_etchant_with_its_parts_together": {"ωB97M-V": 3.9, "PBE0-D3(BJ)": 5.0, "r²SCAN-D4": 6.1, "LC-ωPBE-D3(BJ)": 4.9, "ωB97M-V in C-PCM": 1.3}}, {"celsius": 80, "barrier_by_ωB97M-V_kJ_per_mol": 51.7, "log10_of_the_rate_per_second_with_1_mol_per_L_of_etchant_with_its_parts_together": {"ωB97M-V": 5.2, "PBE0-D3(BJ)": 6.1, "r²SCAN-D4": 7.1, "LC-ωPBE-D3(BJ)": 6.0, "ωB97M-V in C-PCM": 3.0}}], "another_path": {"mechanism": "binding first: the metal takes a new group, beside its waters or in place of one, and the bond breaks afterwards", "points": ["the reactants' complex", {"point": "saddle 3", "what": "Between the two ends of its descents, Al2–Cl6 forms.", "unstable_mode_per_cm": "58i", "that_mode_mostly_changes": ["Al2–Cl6"], "free_energy_at_25_C_kJ_per_mol": {"ωB97M-V": -4.9, "PBE0-D3(BJ)": -5.5, "r²SCAN-D4": -2.8, "LC-ωPBE-D3(BJ)": -2.4, "ωB97M-V in C-PCM": -18.3}, "energy_without_thermal_terms_by_ωB97M-V_kJ_per_mol": -70.0, "centre": "Al2", "centre's_charge": 1.26, "centre's_neighbours": [{"atoms": "Al2–As5", "group": "AsH₂, which leaves", "length_ang": 2.439, "bond_order": 0.88, "charge": -0.26}, {"atoms": "Al2–O1", "group": "OH", "length_ang": 1.754, "bond_order": 0.61, "charge": -0.93, "hydrogen_bonds_accepted": 1, "angle_from_the_leaving_atom": 121}, {"atoms": "Al2–O3", "group": "OH₂", "length_ang": 1.854, "bond_order": 0.42, "charge": -0.75, "hydrogen_bonds_accepted": 0, "angle_from_the_leaving_atom": 115}, {"atoms": "Al2–O4", "group": "OH₂", "length_ang": 1.863, "bond_order": 0.41, "charge": -0.73, "hydrogen_bonds_accepted": 0, "angle_from_the_leaving_atom": 108}, {"atoms": "Al2–Cl6", "group": "Cl", "length_ang": 3.107, "bond_order": 0.2, "charge": -0.78, "hydrogen_bonds_accepted": 1, "angle_from_the_leaving_atom": 87}]}, {"point": "intermediate 2", "what": "an intermediate with the bond whole, and a new group other than water on the metal", "molecules": "AlAsH₅O₂Cl + 4 H₂O", "free_energy_at_25_C_kJ_per_mol": {"ωB97M-V": -30.3, "PBE0-D3(BJ)": -35.9, "r²SCAN-D4": -28.8, "LC-ωPBE-D3(BJ)": -34.5, "ωB97M-V in C-PCM": -38.6}, "energy_without_thermal_terms_by_ωB97M-V_kJ_per_mol": -83.5, "centre": "Al2", "centre's_charge": 1.15, "centre's_neighbours": [{"atoms": "Al2–As5", "group": "AsH₂, which leaves", "length_ang": 2.445, "bond_order": 0.87, "charge": -0.27}, {"atoms": "Al2–O1", "group": "OH", "length_ang": 1.754, "bond_order": 0.61, "charge": -0.93, "hydrogen_bonds_accepted": 1, "angle_from_the_leaving_atom": 121}, {"atoms": "Al2–O3", "group": "OH₂", "length_ang": 1.829, "bond_order": 0.45, "charge": -0.77, "hydrogen_bonds_accepted": 0, "angle_from_the_leaving_atom": 108}, {"atoms": "Al2–Cl6", "group": "Cl", "length_ang": 2.215, "bond_order": 0.72, "charge": -0.49, "hydrogen_bonds_accepted": 1, "angle_from_the_leaving_atom": 109}], "imaginary_modes_counted_as_real_per_cm": ["14i"]}, {"point": "saddle 4", "what": "Between the two ends of its descents, H12 moves from O8 to As5.", "unstable_mode_per_cm": "1130i", "that_mode_mostly_changes": ["O8–H12", "As5–H12"], "free_energy_at_25_C_kJ_per_mol": {"ωB97M-V": 22.7, "PBE0-D3(BJ)": 8.9, "r²SCAN-D4": 10.1, "LC-ωPBE-D3(BJ)": 10.3, "ωB97M-V in C-PCM": 17.5}, "energy_without_thermal_terms_by_ωB97M-V_kJ_per_mol": -31.6, "centre": "Al2", "centre's_charge": 1.21, "centre's_neighbours": [{"atoms": "Al2–As5", "group": "AsH₃, which leaves", "length_ang": 2.467, "bond_order": 0.7, "charge": -0.01}, {"atoms": "Al2–O1", "group": "OH", "length_ang": 1.757, "bond_order": 0.6, "charge": -0.94, "hydrogen_bonds_accepted": 1, "angle_from_the_leaving_atom": 102}, {"atoms": "Al2–O4", "group": "OH", "length_ang": 1.756, "bond_order": 0.59, "charge": -0.95, "hydrogen_bonds_accepted": 1, "angle_from_the_leaving_atom": 109}, {"atoms": "Al2–Cl6", "group": "Cl", "length_ang": 2.188, "bond_order": 0.78, "charge": -0.48, "hydrogen_bonds_accepted": 0, "angle_from_the_leaving_atom": 112}], "other_changing_bonds": [{"atoms": "As5–H12", "length_ang": 1.736, "bond_order": 0.58}, {"atoms": "O8–H12", "length_ang": 1.298, "bond_order": 0.34}]}, {"point": "intermediate 3", "what": "an intermediate with the bond whole, and a new group other than water on the metal", "molecules": "AlAsH₇O₃Cl + 3 H₂O", "free_energy_at_25_C_kJ_per_mol": {"ωB97M-V": -47.3, "PBE0-D3(BJ)": -41.4, "r²SCAN-D4": -43.4, "LC-ωPBE-D3(BJ)": -55.0, "ωB97M-V in C-PCM": -47.0}, "energy_without_thermal_terms_by_ωB97M-V_kJ_per_mol": -106.5, "centre": "Al2", "centre's_charge": 1.25, "centre's_neighbours": [{"atoms": "Al2–As5", "group": "AsH₃, which leaves", "length_ang": 2.587, "bond_order": 0.52, "charge": 0.3}, {"atoms": "Al2–O1", "group": "OH", "length_ang": 1.771, "bond_order": 0.58, "charge": -0.94, "hydrogen_bonds_accepted": 1, "angle_from_the_leaving_atom": 114}, {"atoms": "Al2–O3", "group": "OH", "length_ang": 1.771, "bond_order": 0.59, "charge": -0.94, "hydrogen_bonds_accepted": 1, "angle_from_the_leaving_atom": 117}, {"atoms": "Al2–O4", "group": "OH₂", "length_ang": 1.94, "bond_order": 0.35, "charge": -0.74, "hydrogen_bonds_accepted": 0, "angle_from_the_leaving_atom": 88}, {"atoms": "Al2–Cl6", "group": "Cl", "length_ang": 2.35, "bond_order": 0.59, "charge": -0.58, "hydrogen_bonds_accepted": 0, "angle_from_the_leaving_atom": 86}]}, {"point": "saddle 5", "what": "Between the two ends of its descents, Al2–As5 breaks.", "unstable_mode_per_cm": "55i", "that_mode_mostly_changes": ["Al2–As5"], "free_energy_at_25_C_kJ_per_mol": {"ωB97M-V": -44.2, "PBE0-D3(BJ)": -37.3, "r²SCAN-D4": -40.6, "LC-ωPBE-D3(BJ)": -48.5, "ωB97M-V in C-PCM": -50.6}, "energy_without_thermal_terms_by_ωB97M-V_kJ_per_mol": -101.5, "centre": "Al2", "centre's_charge": 1.28, "centre's_neighbours": [{"atoms": "Al2–As5", "group": "AsH₃, which leaves", "length_ang": 2.763, "bond_order": 0.41, "charge": 0.26}, {"atoms": "Al2–O1", "group": "OH", "length_ang": 1.767, "bond_order": 0.57, "charge": -0.94, "hydrogen_bonds_accepted": 1, "angle_from_the_leaving_atom": 98}, {"atoms": "Al2–O3", "group": "OH", "length_ang": 1.781, "bond_order": 0.58, "charge": -0.94, "hydrogen_bonds_accepted": 1, "angle_from_the_leaving_atom": 146}, {"atoms": "Al2–O4", "group": "OH₂", "length_ang": 1.89, "bond_order": 0.39, "charge": -0.74, "hydrogen_bonds_accepted": 0, "angle_from_the_leaving_atom": 81}, {"atoms": "Al2–Cl6", "group": "Cl", "length_ang": 2.28, "bond_order": 0.67, "charge": -0.54, "hydrogen_bonds_accepted": 0, "angle_from_the_leaving_atom": 81}]}, "the products' complex"], "barrier_at_25_C_kJ_per_mol": {"ωB97M-V": 52.9, "PBE0-D3(BJ)": 44.9, "r²SCAN-D4": 39.0, "LC-ωPBE-D3(BJ)": 44.8, "ωB97M-V in C-PCM": 56.1}}, "ways_into_side_wells": [{"from": "intermediate 3", "to": "intermediate 1", "point": "saddle 6", "what": "Between the two ends of its descents, Al2–Cl6 breaks.", "unstable_mode_per_cm": "85i", "that_mode_mostly_changes": ["Al2–Cl6"], "free_energy_at_25_C_kJ_per_mol": {"ωB97M-V": -21.4, "PBE0-D3(BJ)": -17.8, "r²SCAN-D4": -19.5, "LC-ωPBE-D3(BJ)": -28.8, "ωB97M-V in C-PCM": -18.3}, "energy_without_thermal_terms_by_ωB97M-V_kJ_per_mol": -78.7, "centre": "Al2", "centre's_charge": 1.33, "centre's_neighbours": [{"atoms": "Al2–As5", "group": "AsH₃, which leaves", "length_ang": 2.53, "bond_order": 0.57, "charge": 0.31}, {"atoms": "Al2–O1", "group": "OH", "length_ang": 1.74, "bond_order": 0.67, "charge": -0.98, "hydrogen_bonds_accepted": 0, "angle_from_the_leaving_atom": 120}, {"atoms": "Al2–O3", "group": "OH₂", "length_ang": 1.82, "bond_order": 0.45, "charge": -0.76, "hydrogen_bonds_accepted": 0, "angle_from_the_leaving_atom": 110}, {"atoms": "Al2–O4", "group": "OH", "length_ang": 1.776, "bond_order": 0.55, "charge": -0.95, "hydrogen_bonds_accepted": 1, "angle_from_the_leaving_atom": 97}, {"atoms": "Al2–Cl6", "group": "Cl", "length_ang": 2.833, "bond_order": 0.3, "charge": -0.69, "hydrogen_bonds_accepted": 1, "angle_from_the_leaving_atom": 76}]}], "net_reaction": {"about": "That bond's reaction with the neutral reagent, between separate molecules in the continuum with no explicit water, each at 1 mol/L but for water, which is pure. Against eight measured equilibria, ωB97M-V's net reactions are 28 kJ/mol (109%) too favourable for the four in which HF replaces a borate's OH, and 6 (47%) off on average for the rest.", "smiles": "Cl + [OH][Al]([OH])(<-[OH2])[AsH2] >> [AsH3] + [OH][Al]([OH])(<-[OH2])[Cl]", "free_energy_at_25_C_kJ_per_mol": {"ωB97M-V": -123.7, "PBE0-D3(BJ)": -114.8, "r²SCAN-D4": -123.0, "LC-ωPBE-D3(BJ)": -117.4, "CCSD(T)": -122.3, "ωB97M-V in C-PCM": -119.0}, "energy_without_thermal_terms_by_ωB97M-V_kJ_per_mol": -121.5}, "other_saddles_or_held_points": {"about": "These are the structures' own B3LYP-D4 energies, with no thermal terms, above the reactants' complex. None is on the paths above.", "list": [{"between": ["the products' complex", "intermediate 2"], "is_a_saddle": true, "energy_kJ_per_mol": 66.5, "changing_bonds_ang": ["Al–As 2.60", "As–H 1.87", "O–H 1.51", "O–H 1.04", "O–H 1.17"]}]}, "starts_in_the_search": 9399, "series": ["Al(OH)₂(H₂O) bound to an element of group V, in which what changes is the group that leaves", "M(OH)₂(H₂O)–AsH₂, in which what changes is the element M", "Al(OH)₂(H₂O)–AsH₂ with each etchant"], "structures_ang": {"the separate cluster": ["O 0.458 1.807 -0.944", "Al -0.248 0.541 0.032", "O -1.891 0.882 0.514", "O -0.658 -0.780 -1.293", "As 1.225 -0.371 1.772", "H 1.418 1.811 -1.053", "H -2.032 1.313 1.367", "H 0.033 -1.028 -1.933", "H -1.110 -1.601 -1.029", "H 2.277 -0.845 0.769", "H 0.527 -1.729 1.798"], "the reactants' complex": ["O 0.427 -0.589 1.005", "Al 0.855 -0.948 -0.753", "O 2.508 -0.429 -0.845", "O -0.179 0.296 -1.653", "As 0.168 -3.172 -1.471", "Cl -3.148 -0.050 -1.389", "O 1.104 1.879 1.728", "O -2.109 -0.826 1.441", "O 0.428 2.686 -0.856", "H -0.561 -0.707 1.233", "H 3.002 -0.594 -1.659", "H -1.181 0.176 -1.613", "H 0.014 1.264 -1.396", "H 0.977 -3.864 -0.375", "H -1.099 -3.140 -0.619", "H 0.701 0.314 1.345", "H 2.034 1.996 1.982", "H 0.589 2.247 2.464", "H -2.510 -0.611 0.560", "H -2.360 -1.747 1.614", "H -0.323 3.299 -0.832", "H 0.662 2.521 0.087"], "saddle 1": ["O -2.446 -0.211 -2.099", "Al -1.363 0.263 -0.823", "O -1.947 1.531 0.213", "O -1.217 -1.267 0.195", "As 0.975 0.738 -1.465", "Cl 0.166 2.253 2.611", "O 0.199 -3.143 -0.972", "O 2.569 1.822 0.850", "O -0.246 -0.850 2.567", "H -2.517 0.357 -2.878", "H -1.346 1.826 0.926", "H -0.862 -1.140 1.139", "H -0.708 -2.028 -0.228", "H 1.534 -0.502 -2.122", "H 0.959 1.636 -2.679", "H 1.799 2.015 1.478", "H 0.754 -2.663 -1.609", "H -0.327 -3.755 -1.513", "H 2.965 2.684 0.625", "H 2.031 1.393 -0.152", "H -0.854 -1.087 3.285", "H -0.119 0.128 2.648"], "intermediate 1": ["O -1.564 1.893 -1.415", "Al -0.665 0.516 -0.852", "O -1.277 -1.095 -0.533", "O 1.013 0.790 -0.089", "As -1.625 1.339 1.701", "Cl 2.925 -0.875 -1.838", "O 0.134 -0.001 -2.530", "O 1.382 -0.546 2.089", "O 0.991 -2.527 0.229", "H -1.516 2.119 -2.354", "H -1.868 -1.210 0.224", "H 1.771 0.422 -0.621", "H 1.139 0.386 0.842", "H -3.075 1.751 1.834", "H -1.028 2.544 2.396", "H -1.589 0.406 2.893", "H 1.066 -0.371 -2.492", "H 0.112 0.633 -3.267", "H 1.254 -1.384 1.575", "H 0.619 -0.493 2.687", "H 0.147 -2.111 -0.075", "H 1.654 -2.185 -0.405"], "saddle 2": ["O -1.408 0.659 -2.234", "Al -0.272 0.178 -0.968", "O -0.756 -1.695 -0.932", "O 1.315 -0.122 -1.692", "As -2.152 0.408 1.076", "Cl 1.129 -0.439 1.479", "O 1.045 -3.249 0.163", "O 0.124 2.014 -0.520", "O 2.378 2.313 0.784", "H -0.088 -2.360 -0.572", "H 0.978 2.230 -0.030", "H -3.589 0.797 0.794", "H 2.011 -0.364 -1.068", "H -2.437 -0.794 1.947", "H -1.893 1.403 2.184", "H 2.236 1.444 1.223", "H 1.787 -3.453 -0.429", "H 1.354 -2.495 0.714", "H -1.634 -1.970 -0.621", "H -0.572 2.583 -0.155", "H 2.361 2.967 1.500", "H -1.914 -0.054 -2.644"], "the products' complex": ["O -1.022 1.025 0.974", "Al -0.322 1.482 -0.556", "O 1.118 2.447 -0.364", "O 0.189 -0.115 -1.302", "As -2.643 -1.880 -1.528", "Cl -1.750 2.350 -1.937", "O 1.852 -1.283 0.189", "O -0.110 -1.273 2.086", "O 3.223 1.036 0.629", "H -1.348 1.711 1.573", "H 1.429 2.979 -1.110", "H 0.902 -0.645 -0.740", "H -0.547 -0.745 -1.499", "H -2.882 -3.371 -1.349", "H -3.610 -1.471 -0.428", "H 0.151 -1.104 3.004", "H 2.438 -0.515 0.417", "H -3.665 -1.729 -2.644", "H 1.248 -1.378 0.968", "H -0.476 -0.411 1.755", "H 2.480 1.610 0.304", "H 3.345 1.279 1.559"], "saddle 3": ["O 1.036 -0.189 -1.577", "Al 0.218 -1.269 -0.462", "O 0.752 -0.983 1.290", "O -1.432 -0.409 -0.392", "As -0.175 -3.606 -1.036", "Cl 3.191 -2.045 0.003", "O -1.294 2.083 0.213", "O 0.274 1.315 2.329", "O 0.614 2.458 -1.586", "H 1.986 -0.384 -1.631", "H 0.586 -0.075 1.741", "H -2.190 -0.870 0.005", "H -1.481 0.583 -0.142", "H 0.034 -4.096 0.395", "H -1.692 -3.516 -0.863", "H 0.800 1.479 -1.642", "H -0.645 2.379 -0.491", "H -2.066 2.667 0.160", "H -0.214 1.257 3.165", "H 1.718 -1.209 1.318", "H -0.356 1.712 1.680", "H 0.336 2.718 -2.477"], "intermediate 2": ["O 1.292 -1.588 1.109", "Al 0.585 -0.832 -0.306", "O 0.234 0.859 0.295", "O -1.526 0.519 -3.211", "As 1.828 -0.655 -2.405", "Cl -1.393 -1.740 -0.722", "O 0.019 -1.300 3.461", "O -0.749 2.486 -1.464", "O -0.805 1.133 2.645", "H 1.698 -2.459 0.995", "H -0.158 1.533 -0.359", "H -0.666 0.316 -3.617", "H -1.660 -0.213 -2.580", "H 3.175 -0.395 -1.733", "H 2.072 -2.159 -2.502", "H -0.564 0.256 3.050", "H 0.536 -1.465 2.626", "H 0.678 -1.271 4.171", "H -1.521 2.978 -1.144", "H -1.102 1.847 -2.134", "H -0.200 0.998 1.209", "H -1.774 1.148 2.616"], "saddle 4": ["O 1.740 -0.851 -1.549", "Al 2.254 -0.246 0.018", "O -0.944 -0.808 -1.772", "O 1.638 -1.289 1.290", "As 1.108 1.936 0.133", "Cl 4.428 -0.043 0.148", "O -2.481 0.455 1.674", "O -1.769 1.508 -0.671", "O -1.056 -1.726 0.912", "H -1.248 -1.202 -2.603", "H -1.560 0.676 -1.181", "H -0.566 1.848 -0.320", "H 1.875 -1.090 2.206", "H 1.286 2.524 1.509", "H 1.868 2.963 -0.666", "H -1.118 -1.543 -0.049", "H -1.989 -0.392 1.493", "H -3.407 0.195 1.795", "H 0.053 -0.838 -1.790", "H -2.149 1.178 0.197", "H -0.097 -1.586 1.114", "H 2.133 -1.669 -1.888"], "intermediate 3": ["O -1.511 -0.229 1.507", "Al -1.121 0.614 -0.001", "O -2.033 0.691 -1.517", "O -0.277 -1.000 -0.672", "As 1.223 1.709 -0.006", "Cl -1.901 2.692 0.771", "O 1.875 -1.830 0.608", "O 0.636 -1.092 2.891", "O -0.469 -0.506 -3.340", "H -1.997 0.318 2.139", "H -2.573 1.483 -1.637", "H 1.532 -1.596 1.511", "H -0.154 -1.009 -1.654", "H 2.405 0.996 -0.608", "H 1.347 3.050 -0.677", "H 0.361 -1.838 3.445", "H 0.570 -1.328 -0.240", "H 1.786 2.051 1.347", "H 2.607 -1.214 0.447", "H -0.191 -0.795 2.419", "H -0.939 -1.179 -3.855", "H -1.176 0.015 -2.877"], "saddle 5": ["O -1.697 0.440 0.631", "Al -0.674 0.855 -0.748", "O -1.297 0.412 -2.357", "O 0.425 -0.681 -0.810", "As 1.499 1.796 0.674", "Cl -1.025 3.092 -1.015", "O 1.274 -1.853 1.360", "O -0.497 -0.475 2.849", "O -0.641 -2.110 -2.828", "H -2.349 1.106 0.889", "H -1.796 1.085 -2.838", "H 0.166 -1.374 -1.475", "H 0.792 -1.130 0.020", "H 2.531 0.935 1.369", "H 2.454 2.724 -0.043", "H -1.135 -1.029 3.323", "H 2.173 -1.575 1.592", "H 1.171 2.711 1.831", "H 0.679 -1.399 2.016", "H -0.988 -0.128 2.052", "H -1.009 -1.188 -2.899", "H -0.055 -2.214 -3.593"], "saddle 6": ["O -1.295 -1.786 -1.948", "Al -0.542 -0.875 -0.671", "O 0.504 0.578 -1.000", "O 0.764 -1.930 -0.092", "As -1.723 -0.587 1.548", "Cl -2.688 0.875 -1.269", "O 2.032 -1.055 2.089", "O 2.485 1.111 0.548", "O -0.435 2.804 -2.013", "H -2.077 -1.354 -2.323", "H 0.193 1.443 -1.414", "H 1.368 -0.879 2.772", "H 0.539 -2.867 -0.005", "H -1.176 -1.344 2.730", "H -1.771 0.806 2.105", "H 1.323 0.777 -0.418", "H 3.351 1.010 0.123", "H -3.173 -0.969 1.614", "H 1.520 -1.447 1.324", "H 2.420 0.364 1.202", "H -1.344 2.428 -1.936", "H -0.275 2.895 -2.966"]}, "run_times": ["search by a learned potential (OrbMol-v2) plus a model of solvation, 7 runs (11 to 22 atoms): 92 to 1,620 s each on 16 vCPUs (AMD EPYC, Intel Xeon).", "convergence of saddles, with the descents to their ends, by B3LYP-D4 in C-PCM water, in PySCF, 12 runs (22 atoms): 248 to 1,437 s each on 8 vCPUs (AMD EPYC, Intel Xeon).", "relaxation of the lowest candidates by B3LYP-D4 in C-PCM water, in PySCF, 7 runs (22 atoms): 403 to 848 s each on 8 vCPUs (AMD EPYC, Intel Xeon).", "vibrations by B3LYP-D4 in C-PCM water, in PySCF, 12 runs (22 atoms): 417 to 871 s each on 16 vCPUs (AMD EPYC, Intel Xeon).", "def2-TZVPD single points in PySCF, in four functionals in SMD water, and in ωB97M-V also in C-PCM and a vacuum, 19 runs (2 to 22 atoms): 9 to 691 s each on 4 vCPUs (AMD EPYC, Intel Xeon).", "relaxation of the lowest candidates by B3LYP-D4 in C-PCM water, in PySCF, 5 runs (2 to 11 atoms): 16 to 324 s each on 4 vCPUs (AMD EPYC).", "vibrations by B3LYP-D4 in C-PCM water, in PySCF, 5 runs (2 to 11 atoms): 7 to 199 s each on 4 vCPUs (AMD EPYC, Intel Xeon).", "search by a learned potential (OrbMol-v2) plus a model of solvation, 3 runs (2 to 9 atoms): 9 to 286 s each on 4 vCPUs (AMD EPYC)."]}